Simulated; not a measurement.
{"material": "amorphous SiO₂/largely crystalline HfO₂ with an oxide layer of 75% Ca and 25% Nb", "family": "dipole layers between amorphous silica and largely crystalline hafnia", "design": {"dopant": "Nb", "codopant": "Ca", "share": 75}, "added_cations_1e14_per_cm2": {"Ca": 5.44, "Nb": 1.81}, "method": "Learned potentials made this structure. NEP89 quenched the two films, and PET-MAD relaxed them, and then, with every mass set to 25 u, melted the middle of the stack at 5000 K, held it at 3200 K for 4.5 ps, cooled it to 1400 K in 9 ps and then to 100 K, and relaxed it. r²SCAN at 500 eV (PAW, Γ point, dipole correction) then relaxed it for up to 12 steps, towards 0.12 eV/Å. Atoms tagged 0 stayed where the potentials put them, and those tagged 2 moved as one body. The undoped stacks' and crystalline oxides' values were calculated beforehand in the DFT code, with the same PAW files. A threshold shift is the vacuum step of a blank, which is the same stack with a layer of HfO₂, less this stack's.", "check_against_measurements": "This method missed its check: for six elements, differences between mean shifts were 0.32 V off, where 0.25 was allowed and predicting no change gives 0.44. That supports a large change's direction, and not its size. The other quantities are unchecked. No measured shift was compared for Ca. No measured shift was compared for Nb.", "limits": "There is no silicon channel, gate metal or fixed charge, and the layer was put at the interface by hand. The potentials have no explicit long-range electrostatics. PET-MAD's energies favour large dipoles more than r²SCAN's do, so it probably exaggerates differences between layers. The slab's free faces can set its gap. The melt's height is fixed by an assumed volume for each oxide, which the added thickness mostly repeats.", "note": "This is one small glass. Its step scatters from glass to glass by 0.6 to 1.2 V, depending on the layer, so only the mean of many is a prediction. A state's shares are as the DFT code divides it among the atoms, and another division would give other shares.", "zero_of_the_shifts": "The blank only adds HfO₂ to HfO₂, which should shift nothing, yet its vacuum step lies 0.26 ± 0.05 V from that of the stack with no layer, for an unknown cause. So the zero of these shifts is unsure by about that much, and those from the blank were mostly more negative than the measured ones.", "threshold_shift_of_all_cells_V": {"mean": -0.777, "standard_error": 0.077, "cells": 128, "mean_from_the_stack_with_no_layer": -0.513}, "r2SCAN": {"vacuum_step_hafnia_less_silica_eV": -0.992, "slab_gap_eV": 3.047, "highest_filled_state_shares": {"O": 0.96, "Si": 0.0, "Hf": 0.04, "Ca": 0.0, "Nb": 0.0}, "lowest_empty_state_shares": {"O": 0.34, "Si": 0.02, "Hf": 0.0, "Ca": 0.02, "Nb": 0.61}, "threshold_shift_V": -0.866, "largest_force_left_eV_per_angstrom": 0.098, "dopants": {"Ca": {"effective_coordination_number": 4.85, "oxygen_bond_angstrom": 2.349, "share_of_its_oxygens_on_Si": 0.68, "share_of_its_oxygens_on_Hf": 0.4}, "Nb": {"effective_coordination_number": 4.0, "oxygen_bond_angstrom": 1.884, "share_of_its_oxygens_on_Si": 0.56, "share_of_its_oxygens_on_Hf": 0.11}}, "Si_O_Si_bridges": 39, "oxygens_on_one_Si": 18, "O_O_bonds": 0}, "structure_from_the_learned_potentials": {"cell_angstrom": [10.5, 10.5, 29.0], "elements": "O O Si O Si O O O O O Si Si O O O O O O O Si O O Si O O O O O Si O O O O Si O Si O Si O O Si O O O Si O O O Si O Si Si Si Si Si O O O O O O O O O Si Si Si Si O Si O Si Hf O O O Hf Hf O O O O O O Hf Hf O O O O O O O O O O O O O O O Hf Hf O O Hf Hf O O Hf Hf O O O Hf O O Hf Hf Hf O Hf O O O O O Hf O O Hf Hf O Hf O O O O Hf Hf O O Hf Hf O O O O Ca Ca Ca O Nb O O O O Ca Ca O O Nb Ca", "tags": "0001001101111000001110110011010100000101011001001011111111001111100000001122122121212221211112212222221121111222212211221121211222112111121211121111111111111111111", "positions_angstrom": [[3.497, 2.172, 6.271], [4.709, 10.22, 8.598], [0.591, 2.062, 8.632], [7.276, 2.436, 9.214], [2.102, 1.363, 6.281], [1.678, 7.81, 5.173], [0.435, 2.814, 10.196], [6.659, 8.442, 15.132], [9.574, 1.588, 8.289], [8.681, 0.624, 10.548], [7.099, 3.968, 9.675], [10.173, 4.317, 10.426], [6.316, 4.009, 11.062], [1.025, 2.388, 5.615], [9.637, 4.157, 6.364], [4.038, 8.484, 5.825], [7.383, 0.137, 8.24], [5.687, 0.768, 6.431], [4.346, 8.743, 10.756], [2.538, 5.396, 16.54], [0.26, 5.728, 9.814], [10.448, 8.305, 8.906], [4.382, 1.047, 9.535], [8.678, 4.33, 9.893], [1.365, 6.654, 7.553], [8.922, 6.267, 7.984], [8.714, 7.202, 10.456], [2.261, 7.833, 9.871], [2.509, 8.99, 5.931], [6.889, 8.998, 10.82], [2.26, 10.498, 5.406], [2.953, 1.258, 10.157], [4.19, 7.248, 8.201], [8.236, 1.189, 9.108], [9.948, 6.637, 5.638], [6.011, 10.142, 7.572], [7.526, 5.428, 5.944], [3.898, 7.42, 9.849], [5.747, 3.474, 6.345], [5.561, 9.731, 12.963], [4.978, 2.168, 6.885], [7.304, 7.044, 12.637], [3.828, 2.437, 13.212], [4.911, 2.234, 8.528], [9.001, 5.64, 6.492], [3.288, 5.376, 17.986], [5.216, 6.1, 6.305], [1.629, 1.094, 7.829], [0.51, 4.959, 13.325], [0.963, 3.523, 7.992], [5.521, 9.664, 11.346], [9.687, 6.847, 9.248], [8.276, 1.299, 14.709], [5.334, 9.037, 14.437], [7.935, 8.036, 11.588], [4.217, 6.147, 10.683], [1.91, 1.615, 15.155], [10.139, 4.564, 12.02], [6.573, 4.87, 8.398], [2.074, 9.091, 7.483], [8.282, 1.096, 13.042], [5.413, 0.732, 10.854], [0.325, 0.349, 12.11], [4.692, 10.179, 15.363], [9.24, 0.231, 12.009], [6.244, 4.941, 6.791], [4.938, 7.596, 6.833], [1.471, 7.997, 8.479], [6.199, 8.6, 7.105], [1.042, 6.544, 5.954], [1.518, 5.007, 5.67], [0.704, 3.779, 6.39], [9.945, 3.827, 16.38], [4.668, 5.123, 20.152], [6.358, 6.438, 22.012], [9.858, 3.915, 21.822], [6.35, 3.369, 19.656], [8.108, 5.323, 22.304], [8.104, 9.202, 23.758], [8.812, 7.343, 16.465], [6.358, 3.914, 21.82], [8.226, 2.896, 19.923], [2.858, 6.438, 22.014], [6.793, 1.816, 15.124], [4.607, 5.324, 22.304], [1.106, 0.076, 22.29], [8.111, 6.763, 23.824], [1.497, 4.167, 16.478], [9.857, 1.195, 22.004], [4.399, 2.846, 15.945], [7.013, 5.257, 19.157], [10.07, 5.146, 14.605], [1.118, 10.403, 20.071], [4.605, 9.203, 23.762], [4.608, 6.762, 23.827], [1.085, 4.942, 20.228], [6.355, 9.166, 21.808], [4.606, 3.949, 23.773], [9.858, 6.441, 22.002], [4.606, 1.507, 23.819], [9.858, 9.169, 21.806], [6.358, 7.913, 23.395], [5.077, 1.04, 16.782], [4.23, 2.609, 19.731], [2.858, 9.164, 21.808], [5.279, 6.33, 18.58], [10.165, 3.356, 19.556], [8.059, 10.113, 20.163], [4.679, 0.075, 20.196], [1.107, 5.323, 22.303], [9.858, 7.911, 23.389], [1.108, 3.95, 23.775], [1.107, 1.507, 23.821], [1.622, 2.537, 19.529], [2.858, 7.912, 23.395], [2.857, 1.19, 22.003], [8.095, 4.645, 16.445], [2.926, 0.95, 19.586], [9.858, 2.657, 23.402], [6.357, 2.656, 23.4], [9.524, 9.765, 17.747], [6.211, 3.981, 16.011], [8.106, 3.949, 23.776], [7.022, 7.8, 18.352], [2.856, 3.914, 21.819], [4.685, 8.007, 19.333], [3.268, 5.19, 15.071], [4.606, 0.074, 22.288], [1.103, 6.762, 23.824], [6.357, 1.19, 22.006], [9.853, 9.359, 19.65], [2.857, 4.169, 19.712], [8.107, 1.507, 23.823], [8.553, 6.324, 18.158], [10.122, 2.353, 17.756], [5.623, 5.732, 16.711], [9.916, 4.843, 18.25], [1.106, 9.202, 23.761], [7.872, 9.098, 16.709], [8.107, 0.077, 22.289], [6.392, 10.265, 17.725], [3.379, 0.681, 17.719], [6.142, 9.33, 19.592], [2.857, 2.656, 23.398], [1.567, 3.76, 13.41], [6.163, 2.685, 17.769], [8.695, 10.383, 15.348], [1.731, 8.827, 14.001], [7.938, 6.27, 14.665], [0.92, 8.619, 11.865], [0.256, 0.626, 16.413], [9.606, 7.446, 19.374], [2.483, 7.284, 14.448], [6.339, 4.438, 14.097], [1.379, 6.382, 13.081], [4.309, 7.739, 14.127], [1.979, 6.947, 16.253], [5.513, 5.679, 12.354], [6.067, 2.407, 12.738], [9.065, 9.076, 12.225], [9.471, 2.308, 15.106], [2.918, 3.012, 14.704], [1.897, 1.94, 11.914]]}, "structure_after_r2SCAN": {"cell_angstrom": [10.5, 10.5, 29.0], "elements": "O O Si O Si O O O O O Si Si O O O O O O O Si O O Si O O O O O Si O O O O Si O Si O Si O O Si O O O Si O O O Si O Si Si Si Si Si O O O O O O O O O Si Si Si Si O Si O Si Hf O O O Hf Hf O O O O O O Hf Hf O O O O O O O O O O O O O O O Hf Hf O O Hf Hf O O Hf Hf O O O Hf O O Hf Hf Hf O Hf O O O O O Hf O O Hf Hf O Hf O O O O Hf Hf O O Hf Hf O O O O Ca Ca Ca O Nb O O O O Ca Ca O O Nb Ca", "tags": "0001001101111000001110110011010100000101011001001011111111001111100000001122122121212221211112212222221121111222212211221121211222112111121211121111111111111111111", "positions_angstrom": [[3.497, 2.172, 6.271], [4.709, 10.22, 8.598], [0.591, 2.062, 8.632], [7.282, 2.435, 9.234], [2.102, 1.363, 6.281], [1.678, 7.81, 5.173], [0.473, 2.785, 10.196], [6.873, 8.338, 15.039], [9.574, 1.588, 8.289], [8.703, 0.568, 10.512], [7.136, 3.98, 9.668], [10.235, 4.303, 10.407], [6.35, 4.025, 11.044], [1.025, 2.388, 5.615], [9.637, 4.157, 6.364], [4.038, 8.484, 5.825], [7.383, 0.137, 8.24], [5.687, 0.768, 6.431], [4.356, 8.73, 10.756], [2.832, 5.243, 16.445], [0.312, 5.703, 9.766], [10.448, 8.305, 8.906], [4.412, 1.038, 9.54], [8.728, 4.299, 9.902], [1.365, 6.654, 7.553], [8.922, 6.267, 7.984], [8.76, 7.091, 10.465], [2.269, 7.826, 9.866], [2.509, 8.99, 5.931], [6.918, 8.897, 10.677], [2.26, 10.498, 5.406], [2.989, 1.214, 10.17], [4.19, 7.248, 8.201], [8.236, 1.189, 9.108], [9.948, 6.637, 5.638], [6.011, 10.142, 7.572], [7.526, 5.428, 5.944], [3.904, 7.403, 9.851], [5.747, 3.474, 6.345], [5.764, 9.656, 12.88], [4.978, 2.168, 6.885], [7.263, 6.984, 12.574], [4.051, 2.439, 13.088], [4.911, 2.234, 8.528], [9.001, 5.64, 6.492], [3.601, 5.129, 17.875], [5.216, 6.1, 6.305], [1.629, 1.094, 7.829], [0.734, 4.915, 13.259], [0.963, 3.523, 7.992], [5.595, 9.61, 11.272], [9.723, 6.822, 9.235], [8.485, 1.173, 14.637], [5.555, 8.947, 14.349], [7.929, 7.957, 11.527], [4.206, 6.135, 10.697], [2.105, 1.507, 14.918], [10.274, 4.586, 11.995], [6.573, 4.87, 8.398], [2.074, 9.091, 7.483], [8.416, 1.008, 12.977], [5.485, 0.688, 10.813], [0.399, 0.2, 12.014], [4.924, 10.092, 15.268], [9.309, 0.118, 11.929], [6.244, 4.941, 6.791], [4.938, 7.596, 6.833], [1.471, 7.997, 8.479], [6.199, 8.6, 7.105], [1.042, 6.544, 5.954], [1.518, 5.007, 5.67], [0.704, 3.779, 6.39], [10.234, 3.657, 16.242], [5.011, 4.784, 20.018], [6.697, 6.066, 21.878], [10.197, 3.543, 21.688], [6.665, 3.134, 19.526], [8.447, 4.951, 22.17], [8.443, 8.83, 23.624], [9.048, 7.162, 16.292], [6.697, 3.542, 21.687], [8.549, 2.677, 19.756], [3.197, 6.066, 21.88], [7.016, 1.694, 15.067], [4.946, 4.952, 22.17], [1.445, -0.296, 22.156], [8.45, 6.391, 23.69], [1.804, 4.0, 16.322], [10.196, 0.823, 21.87], [4.61, 2.69, 15.863], [7.318, 5.026, 19.025], [10.324, 5.07, 14.56], [1.457, 10.066, 19.938], [4.944, 8.831, 23.628], [4.947, 6.39, 23.694], [1.415, 4.629, 20.078], [6.694, 8.794, 21.675], [4.945, 3.577, 23.64], [10.197, 6.069, 21.868], [4.944, 1.135, 23.685], [10.197, 8.797, 21.673], [6.697, 7.541, 23.261], [5.33, 0.877, 16.732], [4.551, 2.297, 19.552], [3.197, 8.792, 21.674], [5.57, 6.072, 18.479], [10.497, 3.11, 19.393], [8.395, 9.796, 20.033], [4.992, -0.229, 20.063], [1.446, 4.951, 22.169], [10.197, 7.539, 23.256], [1.447, 3.578, 23.641], [1.446, 1.135, 23.687], [1.934, 2.233, 19.392], [3.197, 7.54, 23.261], [3.196, 0.818, 21.869], [8.366, 4.463, 16.307], [3.224, 0.636, 19.475], [10.197, 2.285, 23.268], [6.696, 2.284, 23.267], [9.837, 9.534, 17.616], [6.476, 3.8, 15.903], [8.445, 3.577, 23.643], [7.321, 7.578, 18.212], [3.195, 3.542, 21.685], [5.012, 7.716, 19.281], [3.542, 5.123, 14.957], [4.945, -0.298, 22.155], [1.442, 6.39, 23.691], [6.696, 0.818, 21.872], [10.189, 9.047, 19.506], [3.186, 3.848, 19.581], [8.446, 1.135, 23.689], [8.816, 6.092, 17.967], [10.465, 2.149, 17.577], [5.925, 5.574, 16.583], [10.197, 4.616, 18.104], [1.445, 8.83, 23.627], [8.144, 8.919, 16.607], [8.446, -0.295, 22.155], [6.652, 10.061, 17.621], [3.617, 0.421, 17.59], [6.471, 9.057, 19.472], [3.196, 2.284, 23.265], [1.79, 3.72, 13.298], [6.456, 2.508, 17.631], [8.922, 10.257, 15.26], [1.835, 8.752, 14.097], [8.107, 6.113, 14.522], [1.016, 8.513, 11.915], [0.546, 0.414, 16.25], [9.927, 7.159, 19.179], [2.663, 7.222, 14.451], [6.562, 4.29, 13.995], [1.583, 6.35, 13.041], [4.47, 7.695, 14.062], [2.237, 6.791, 16.256], [5.467, 5.575, 12.393], [6.28, 2.343, 12.642], [9.072, 8.985, 12.166], [9.702, 2.178, 14.96], [3.152, 2.921, 14.61], [1.958, 1.846, 11.936]]}, "run_times": ["melt and quench of 2 cells with the learned potential PET-MAD, 64 runs (163 atoms): 3,437 to 7,328 s each on 4 vCPUs (AMD EPYC).", "r²SCAN relaxation, 128 runs (163 atoms): 124 to 927 s each on 16 vCPUs (AMD EPYC, Intel Xeon).", "HSE06 single point, 4 runs (163 atoms): 582 to 1,084 s each on 16 vCPUs (AMD EPYC, Intel Xeon)."]}